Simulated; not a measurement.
{"formula": "Na4EuGe2S6", "space_group": "C2", "property": "Mössbauer parameters", "of": {"nucleus": "151Eu"}, "method": {"name": "r²SCAN", "program": "dft", "known_error": "In our tests its isomer shifts missed 26 measured ones by 1.3 mm/s on average, of a range of 14."}, "notes": ["The parameters are for atoms at rest. Velocities are for the γ ray of 21.54 keV. The coupling is eQVzz, for the ground level's tabulated quadrupole moment Q of +903 mb (Stone, IAEA, INDC(NDS)-0833, 2021).", "The isomer shift is against EuF₃, from the density at the nucleus by a straight line that is fitted to the measured shifts of 26 sites. It spreads the shifts of Eu(II) about half as widely again as they are measured. For Eu(III) it has held only in oxides and a fluoride. Beside Cl and Br, r²SCAN left that ion partly divalent, and its shift 4 mm/s too low. We haven't compared this nucleus's calculated couplings with measured ones.", "Spin–orbit coupling is left out, which can move the gradients at and beside Eu. In our tests it moved some heavy elements' by next to nothing, and Bi's in Bi₂Se₃ by over half.", "The gradients are those of the magnetic state, whose order, uneven filling of the orbitals or slight distortion can give a site a gradient or an asymmetry that the structure's symmetry forbids.", "The remaining notes are on the crystal's structure and ground state.", "r²SCAN can make the volume of a compound of divalent Eu 5% too small.", "r²SCAN puts europium's filled 4f states too high, so the real gap may be much wider than r²SCAN's.", "r²SCAN can choose the wrong magnetic order, or give one to a crystal that really has none."], "caution": "The crystal's structure or ground state is in some doubt; see the notes after the results.", "values": {"sites": {"Eu": {"isomer_shift_mm_per_s": -12.1, "quadrupole_coupling_mm_per_s": -6.42, "Vzz_1e21_V_per_m2": -5.11, "asymmetry": 0.04, "Vzz_axis": "at 50° to its shortest bond (to S)"}}}, "structure": {"cell": {"a": 6.834, "b": 11.794, "c": 7.686, "beta": 107.12}, "sites": [["Na", "2a", 0, 0, 0], ["Na", "2a", 0, 0.3201, 0], ["Na", "2a", 0, 0.646, 0], ["Na", "2b", 0, 0.1557, 0.5], ["Eu", "2b", 0, 0.4876, 0.5], ["Ge", "4c", 0.0525, 0.8223, 0.6632], ["S", "4c", 0.2283, 0.8237, 0.2468], ["S", "4c", 0.2367, 0.6648, 0.7509], ["S", "4c", 0.2417, 0.9778, 0.7513]], "relaxed_in": "r²SCAN", "starting_structure": "a guess, made by putting other elements into another crystal's structure, and relaxing or resizing it with learned potentials"}, "ground_state": {"method": "r²SCAN", "program": "dft", "energy_above_hull_meV_per_atom": 0, "magnetic_order": "ferromagnetic", "kind_of_order_is_decided_in_this_method": false}, "notes_on_the_results": {"notes": ["No hyperfine field is given, since in our tests at Eu and Gd its contact part was 3 to 8 times the whole measured field.", "The remaining notes are on the crystal's structure and ground state.", "The magnetic order is undecided, since the lowest states are too close to rank with confidence."]}, "run_times": {"this_property": ["r²SCAN single point with electric field gradients (13 atoms, 192 k-points, spin-polarised): 29 s on 16 vCPUs (AMD EPYC)."]}}